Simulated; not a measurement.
{"formula": "La3Mo2O10", "space_group": "P1", "property": "Bader charges", "method": {"name": "r²SCAN+U (U = 2.7 eV on Mo), with Bader's analysis of the density", "program": "our DFT code", "known_error": "In our tests on over 100 crystals, our DFT code's and VASP's mean charges of an element differed by 0.01 e in the median, and by about 0.3 e at most, in perchlorates, where our DFT code's match a calculation with all the electrons."}, "notes": ["Sites are numbered by element in the order of the structure's list, and are given only where an element's atoms differ by 0.05 e or more.", "A Bader charge is not an oxidation state: in a salt it's usually smaller, and in an alloy it also counts how the atoms share the space.", "Our own script averages the atoms' charges, and gives any maximum of the density on a bond between two like atoms of a non-metal or metalloid to those atoms.", "The remaining notes are on the crystal's structure and ground state.", "The gap in r²SCAN+U may be too narrow, but a U on Mo or W can also open a gap in a crystal that is really a metal.", "r²SCAN+U can choose the wrong magnetic order, or give one to a crystal that really has none.", "A U can give moments to a compound with one d electron that really has none, as it does the metal SrVO₃, and VO₂, whose ions really pair."], "caution": "The crystal's structure or ground state is in some doubt; see the notes after the results.", "values": {"mean_charges_e": {"La": 2.21, "Mo": 2.71, "O": -1.21}, "charges_of_unlike_sites_e": {"Mo1": 2.58, "Mo2": 2.84, "O1": -1.18, "O2": -1.27, "O3": -1.17, "O4": -1.22, "O5": -1.18, "O6": -1.31, "O7": -1.31, "O8": -1.22, "O9": -1.09, "O10": -1.1}, "mean_basin_volumes_Å3": {"La": 18.3, "Mo": 10.0, "O": 14.1}}, "structure": {"cell": {"a": 5.535, "b": 6.474, "c": 7.045, "alpha": 83.44, "beta": 67.57, "gamma": 67.5}, "sites": [["La", "1a", 0, 0, 0], ["La", "1a", 0.2412, 0.4241, 0.2128], ["La", "1a", 0.6198, 0.216, 0.5926], ["Mo", "1a", 0.4391, 0.853, 0.3791], ["Mo", "1a", 0.8017, 0.5679, 0.8273], ["O", "1a", 0.1057, 0.378, 0.8891], ["O", "1a", 0.1176, 0.0571, 0.3198], ["O", "1a", 0.3618, 0.951, 0.6388], ["O", "1a", 0.3874, 0.5741, 0.4345], ["O", "1a", 0.4368, 0.7031, 0.0108], ["O", "1a", 0.5785, 0.1291, 0.2955], ["O", "1a", 0.666, 0.2957, 0.9007], ["O", "1a", 0.8085, 0.7143, 0.1947], ["O", "1a", 0.8523, 0.498, 0.5741], ["O", "1a", 0.8558, 0.8282, 0.7761]], "relaxed_in": "r²SCAN+U (U = 2.7 eV on Mo)", "starting_structure": "a calculated one from the Alexandria database"}, "ground_state": {"method": "r²SCAN+U", "program": "our DFT code", "energy_above_hull_meV_per_atom": 47, "magnetic_order": "ferromagnetic", "kind_of_order_is_decided_in_this_method": false}, "notes_on_the_results": {"notes": ["The remaining notes are on the crystal's structure and ground state.", "Learned potentials relaxed some other structures of this formula and put them higher, and DFT didn't calculate them, so one may still be lower.", "The magnetic order is undecided, since the lowest states are too close to rank with confidence.", "The gap depends on the order: in r²SCAN+U and on the same k-points, another state, with opposed spins and no net moment, has a gap that is 0.07 eV wider."]}, "run_times": {"this_property": ["Our DFT code, r²SCAN+U single point with Bader charges (15 atoms, 192 k-points, spin-polarised): 50 s on 16 vCPUs (AMD EPYC)."]}}